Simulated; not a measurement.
{"formula": "SrCa3S4", "space_group": "P4/mmm", "property": "elastic stiffness", "method": {"name": "r²SCAN, from the stresses under strains of about 1% with the atoms relaxed, at 0 K", "program": "dft", "known_error": "In our tests of r²SCAN on semiconductors and insulators without moments, the bulk modulus was typically 6% from the measured one (167 crystals), and the shear modulus 4%, mostly too high (57)."}, "notes": ["The constants are the independent ones, in Voigt's notation, with x along a and y in the plane of a and b.", "The first three moduli are a polycrystal's, as Hill's means of Reuss's and Voigt's bounds, and they give the sound speeds and the Debye temperature. The hydrostatic bulk modulus is a single crystal's, in the limit of zero pressure. The minimum conductivity is Cahill's estimate of what vibrations alone would carry in the same solid fully disordered, at high temperature, and isn't the crystal's.", "An elastically stable crystal can still have unstable vibrations.", "The remaining notes are on the crystal's structure and ground state.", "The gap in r²SCAN is typically 20 to 30% too narrow, by our tests."], "caution": "The crystal's structure or ground state is in some doubt; see the notes after the results.", "values": {"bulk_modulus_GPa": 58.4, "shear_modulus_GPa": 40.4, "young_modulus_GPa": 98.5, "poisson_ratio": 0.22, "elastically_stable": true, "elastic_constants_GPa": {"C11": 109, "C12": 43.3, "C13": 22.4, "C33": 131, "C44": 33.2, "C66": 54.1}, "density_g_per_cm3": 2.87, "hydrostatic_bulk_modulus_GPa": 58.4, "bulk_modulus_bounds_GPa": [58.4, 58.4], "shear_modulus_bounds_GPa": [39.3, 41.5], "universal_anisotropy_index": 0.29, "bulk_over_shear_modulus": 1.45, "young_moduli_along_x_y_z_GPa": [90.7, 90.7, 125], "linear_compressibilities_along_x_y_z_per_TPa": [5.72, 5.72, 5.67], "longitudinal_sound_speed_km_per_s": 6.26, "transverse_sound_speed_km_per_s": 3.75, "mean_sound_speed_km_per_s": 4.15, "debye_temperature_K": 427, "minimum_lattice_thermal_conductivity_W_per_m_K": 0.91}, "structure": {"cell": {"a": 4.1, "c": 11.565}, "sites": [["Sr", "1a", 0, 0, 0], ["Ca", "1b", 0, 0, 0.5], ["Ca", "2h", 0.5, 0.5, 0.2545], ["S", "1c", 0.5, 0.5, 0], ["S", "1d", 0.5, 0.5, 0.5], ["S", "2g", 0, 0, 0.2566]], "relaxed_in": "r²SCAN", "starting_structure": "a calculated one from the Open Quantum Materials Database"}, "ground_state": {"method": "r²SCAN", "program": "dft", "energy_above_hull_meV_per_atom": 21, "magnetic_order": "none"}, "notes_on_the_results": {"notes": ["The remaining notes are on the crystal's structure and ground state.", "Another structure of this formula, one from Alexandria in space group Cmmm, lies 6 meV per atom below the crystal."]}, "run_times": {"this_property": ["r²SCAN relaxation in a fixed cell for the elastic constants, 2 runs (8 atoms, 100 k-points): 6 s (2 steps) and 7 s (3 steps) on 16 vCPUs (AMD EPYC).", "r²SCAN relaxation in a fixed cell for the elastic constants, 2 runs (8 atoms, 100 k-points, 3 steps): 12 to 16 s each on 4 vCPUs.", "Together these used 5.3 vCPU-minutes."]}}